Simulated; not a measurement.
{"formula": "SrLuCuS3", "space_group": "Cmcm", "property": "point defect", "of": {"defect": "F on S's site", "site": ["S", "8f", 0, 0.3653, 0.5648]}, "method": {"name": "r²SCAN supercell at one k-point, searched from several starting structures in PBEsol, corrected for its size, and set against HSE06's band edges", "program": "VASP 6.6.1, with our DFT code for the band edges and the permittivity, and pydefect 0.10.1 for the correction"}, "notes": ["F₂ is taken as no richer than at 1000 K and 1 bar, and all else is at 0 K.", "Only the nearest neighbours are listed, so longer bonds may be left out.", "The remaining notes are on the crystal's structure and ground state.", "r²SCAN puts Cu's and Ag's filled d levels too high, so such a compound's gap is typically 0.6 to 1.1 eV too narrow, and can close."], "values": {"host_band_gap_eV": 2.27, "stable_charges": [1, 0], "transition_levels": [{"charges": "+1/0", "above_valence_band_eV": 2.23, "below_conduction_band_eV": 0.04, "kind": "shallow donor"}], "formation_energy_with_fermi_level_at_valence_band_top_eV": {"+1": 0.28, "0": 2.51, "-1": 4.99}, "formation_energy_with_fermi_level_in_mid_gap_eV": 1.41, "growth_for_these_energies": {"favours_the_defect": "most", "chemical_potentials_from_elements_at_0_K_eV": {"F": -4.54, "S": -1.23}, "in_equilibrium_with": ["elemental Cu", "solid SrS from the Materials Project", "solid SrLu₂S₄ from the Materials Project", "solid Sr₄Lu₃F₁₇ from the Materials Project"]}}, "structure": {"cell": {"a": 3.889, "b": 12.977, "c": 10.01}, "sites": [["Sr", "4c", 0, 0.2518, 0.25], ["Lu", "4a", 0, 0, 0], ["Cu", "4c", 0, 0.5283, 0.25], ["S", "4c", 0, 0.9256, 0.25], ["S", "8f", 0, 0.3653, 0.5648]], "relaxed_in": "r²SCAN", "starting_structure": "a measured one from the Crystallography Open Database"}, "ground_state": {"method": "r²SCAN", "program": "our DFT code", "energy_above_hull_meV_per_atom": 0, "magnetic_order": "none"}, "notes_on_the_results": {"notes": ["Charges from +1 to −1 were calculated, in a supercell of 60 atoms whose images lie 10.0 Å apart. There, at one mean-value k-point, away from Γ, VASP relaxed 13 defect structures with PBEsol, and then, with r²SCAN, the best at each charge that the defect held. A relaxation stops, often at its first step in the second functional, once it is predicted to gain under 4 meV more in the first or 8 meV in the second, and that gain is counted. One that runs out of steps may have up to 50 meV left. The size correction (after Kumagai and Oba) uses a static permittivity of 11.7 to 17.7 by axis. Of two sites it is on the one that is lowest at a charge of +1, by 0.26 eV in PBEsol. Its other charges were started only there, and on another site its levels may differ.", "Aligned by the mean electrostatic potential, HSE06's valence-band top lies 0.62 eV below r²SCAN's, and its conduction-band bottom 0.08 eV above r²SCAN's, whose gap is 1.56 eV with the supercell's settings. Unless it is said below, a deep level stays put while those edges move, so its depth changes by that edge's shift.", "The level (+1/0) is shallow: no deeper state of its electron was found by a search that began in PBEsol, and a hydrogen-like model with a calculated band mass of 0.58 free-electron masses binds it by roughly 0.038 eV. No negative state was found to be stable in the gap (though the crossing (+1/−1) lies only 0.09 eV inside the conduction band).", "At a charge of +1, it has 2 Lu at 2.27 Å and 1 Cu at 2.60 Å, where S had 1 Cu at 2.31 Å, 2 Lu at 2.69 Å and 2 Sr at 3.09 Å (of which 2 Sr are now 3.72 Å away), and lies 0.6 Å off the site.", "At a charge of −1 it or the atoms near it can rearrange, but the best such structure that was found misses being stable by 0.22 eV where it comes nearest: it has 2 Lu at 2.31 Å and 1 Sr at 2.48 Å, where S had 1 Cu at 2.31 Å, 2 Lu at 2.69 Å and 2 Sr at 3.09 Å (of which 2 Sr are now 4.11 Å away and 1 Cu is now 3.08 Å away), and lies 1.2 Å off the site.", "The remaining notes are on the crystal's structure and ground state.", "An estimate puts this formula's other structure higher. It rests on a stored DFT result in our DFT code's r²SCAN+rVV10, shifted by a fit to the scale of our DFT code's r²SCAN. Only the shift depends on a structure that a learned potential relaxed."], "on_the_method": {"known_error": "Twenty donors' levels were 0.15 eV from measured ones on average, but the seven deeper than 0.1 eV were 0.4 off and the worst 1.4; formation energies were 0.5 eV off for Schottky and Frenkel pairs, nearly all in halides, and a like calculation of neutral oxygen vacancies was 0.8 eV off."}}, "run_times": {"this_property": ["Our DFT code, r²SCAN single point (12 atoms, 48 k-points): 11 s on 4 vCPUs (Intel Xeon).", "Our DFT code, HSE06 single point (12 atoms, 48 k-points): 44 s on 16 vCPUs (AMD EPYC).", "Our DFT code, r²SCAN single point with band energies (12 atoms, 96 k-points, bands at 4 k-points): 18 s on 4 vCPUs (Intel Xeon).", "Our DFT code, r²SCAN DFPT Γ-point phonons, permittivity and Born charges with their ground state (12 atoms, 81 k-points, further k-points of its own for the field's response): 51 s on 16 vCPUs (AMD EPYC).", "pydefect, finite-size charge corrections, 12 runs: 2 to 4 s each on 4 vCPUs (Intel Xeon), summing to 35 s.", "Its runs, timed or not, include those on the perfect crystal, and any on an element, but not those behind its hull of competing phases."]}}